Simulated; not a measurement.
{"formula": "Ca3Th2PuP6", "space_group": "C2/m", "property": "electric field gradients and quadrupole couplings", "method": {"name": "r²SCAN+rVV10", "program": "dft", "known_error": "In our tests on 74 crystals, none a known magnet or with a U, 83 quadrupole couplings lay typically 10% from the measured ones, but small ones can be far off, and in four salts with nearly degenerate d orbitals Fe's Mössbauer splittings were mostly 1.6 to 3 times too large."}, "notes": ["The gradients are for atoms at rest. Vzz is the tensor's principal value of largest size. A coupling is the size of eQVzz/h, for the isotope's tabulated quadrupole moment Q (Stone, IAEA, INDC(NDS)-0833, 2021). A site's number counts its element's sites in the structure's order.", "Spin–orbit coupling is left out, which can move the gradients at and beside Th and Pu. In our tests it moved some heavy elements' by next to nothing, and Bi's in Bi₂Se₃ by over half.", "We haven't compared a gradient at Th with measurement, so the known error doesn't cover it.", "The gradients are those of the magnetic state, whose order, uneven filling of the orbitals or slight distortion can give a site a gradient or an asymmetry that the structure's symmetry forbids. Where it makes a site's atoms differ, the largest is given. An NQR line leaves out the hyperfine field of that order, which would split it.", "The remaining notes are on the crystal's structure and ground state.", "A partly filled 5f shell has several states in r²SCAN, and a calculation can end in one that is up to 0.1 eV per atom above the lowest, with another gap and another ranking of the magnetic orders.", "With spin–orbit coupling a gap in r²SCAN+rVV10 is usually too narrow, so it needn't be nearer the real one than the gap without.", "r²SCAN+rVV10 can choose the wrong magnetic order, or give one to a crystal that really has none."], "caution": "Some of these results are doubtful; see the notes after them.", "values": {"sites": {"Ca1": {"Vzz_1e21_V_per_m2": 0.78, "asymmetry": 0.85, "Vzz_axis": "at 82° to its shortest bond (to P)", "isotope": "43Ca", "quadrupole_coupling_size_MHz": 0.766, "highest_NQR_line_MHz": 0.152}, "Ca2": {"Vzz_1e21_V_per_m2": -0.55, "asymmetry": 0.42, "Vzz_axis": "at 30° to its shortest bond (to P)", "isotope": "43Ca", "quadrupole_coupling_size_MHz": 0.542, "highest_NQR_line_MHz": 0.114}, "Th": {"Vzz_1e21_V_per_m2": 9.96, "asymmetry": 0.04, "isotope": "229Th", "quadrupole_coupling_size_MHz": 749, "highest_NQR_line_MHz": 225}, "Pu": {"Vzz_1e21_V_per_m2": null}, "P1": {"Vzz_1e21_V_per_m2": 1.52, "asymmetry": 0.0}, "P2": {"Vzz_1e21_V_per_m2": 1.13, "asymmetry": 0.3}}}, "structure": {"cell": {"a": 7.193, "b": 12.429, "c": 7.102, "beta": 109.63}, "sites": [["Ca", "2a", 0, 0, 0], ["Ca", "4g", 0, 0.3326, 0], ["Th", "4h", 0, 0.1661, 0.5], ["Pu", "2d", 0, 0.5, 0.5], ["P", "4i", 0.252, 0, 0.7366], ["P", "8j", 0.2424, 0.337, 0.7369]], "relaxed_in": "r²SCAN+rVV10", "starting_structure": "a calculated one from the Alexandria database"}, "ground_state": {"method": "r²SCAN+rVV10", "program": "dft", "energy_above_hull_meV_per_atom": 12, "magnetic_order": "antiferromagnetic"}, "notes_on_the_results": {"notes": ["In 10²¹ V/m², Vzz comes out as −14.9 (asymmetry 0.41) at Pu. That isn't given as a value, since the f shell may be partly filled, and this calculation can't be relied on for which of its orbitals are filled.", "Where the asymmetry is near 1, Vzz's sign and axis say little.", "The remaining notes are on the crystal's structure and ground state.", "The ground state's moments on plutonium are the spins alone, without the orbital moments that spin–orbit coupling brings. The real moments on plutonium, and their order, may be quite different, or they may vanish.", "In r²SCAN+rVV10, a gap as narrow as this crystal's is often half the real one, or less."]}, "run_times": {"this_property": ["r²SCAN+rVV10 single point with electric field gradients (24 atoms, 80 k-points, spin-polarised): 2.8 min on 16 vCPUs (Intel Xeon)."]}}